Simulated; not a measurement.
{"formula": "PrNdO2Cl2", "space_group": "P4mm", "property": "electric field gradients and quadrupole couplings", "method": {"name": "r²SCAN", "program": "our DFT code", "known_error": "In our tests on 74 crystals, 83 quadrupole couplings of various elements lay typically 10% from the measured ones, and within 25% four times in five, though small ones can be far off."}, "notes": ["The gradients are for atoms at rest. Vzz is the tensor's principal value of largest size. A coupling is the size of eQVzz/h, for the isotope's tabulated quadrupole moment Q (Stone, IAEA, INDC(NDS)-0833, 2021). A site's number counts its element's sites in the structure's order.", "Any hyperfine field from the 4f moments of Pr and Nd is left out.", "The remaining notes are on the crystal's structure and ground state.", "Pr and Nd are calculated as trivalent, with their 4f electrons held in the core, so those moments and levels are left out. Their PAW files are pslibrary's, regenerated with an added f projector that was set by agreement with VASP.", "Pr's filled 4f level can really lie above the anions' bands, and narrow the gap greatly.", "The gap in r²SCAN is usually too narrow, unless a real 4f level lies inside it."], "values": {"sites": {"Pr": {"Vzz_1e21_V_per_m2": null}, "Nd": {"Vzz_1e21_V_per_m2": null}, "O": {"Vzz_1e21_V_per_m2": -0.194, "asymmetry": 0.29, "isotope": "17O", "quadrupole_coupling_size_MHz": 0.12, "highest_NQR_line_MHz": 0.035}, "Cl1": {"Vzz_1e21_V_per_m2": -0.49, "asymmetry": 0.0, "Vzz_axis": "along c (towards a neighbouring Pr)", "isotope": "35Cl", "quadrupole_coupling_size_MHz": 0.967, "highest_NQR_line_MHz": 0.484}, "Cl2": {"Vzz_1e21_V_per_m2": -0.21, "asymmetry": 0.0, "Vzz_axis": "along c (towards a neighbouring Nd)", "isotope": "35Cl", "quadrupole_coupling_size_MHz": 0.415, "highest_NQR_line_MHz": 0.207}}}, "structure": {"cell": {"a": 4.072, "c": 6.825}, "sites": [["Pr", "1a", 0, 0, 0], ["Nd", "1b", 0.5, 0.5, 0.3489], ["O", "2c", 0.5, 0, 0.1772], ["Cl", "1a", 0, 0, 0.5462], ["Cl", "1b", 0.5, 0.5, 0.803]], "relaxed_in": "r²SCAN", "starting_structure": "a calculated one from the Open Quantum Materials Database"}, "ground_state": {"method": "r²SCAN", "program": "our DFT code", "energy_above_hull_meV_per_atom": 1, "magnetic_order_without_4f_moments": "none"}, "notes_on_the_results": {"notes": ["In 10²¹ V/m², Vzz comes out as +5.11 (asymmetry 0.00) at Pr and +7.53 (asymmetry 0.00) at Nd. That isn't given as a value, since the 4f electrons are frozen as a round shell, which leaves out their own gradient.", "By Löwdin's projections, Cl1's p orbital along the axis of Vzz holds 1.83 electrons, and the two across it 1.84 each on average; Cl2's p orbital along the axis of Vzz holds 1.83 electrons, and the two across it 1.84 each on average. These counts move charge from anions to cations, so they compare only between sites with like neighbours, and to about 0.03 electron. In our tests an imbalance of under 0.2 electron followed the gradient poorly."]}, "run_times": {"this_property": ["Our DFT code, r²SCAN single point with electric field gradients (6 atoms, 384 k-points): 11 s on 4 vCPUs (Intel Xeon).", "Our DFT code, r²SCAN single point (6 atoms, 384 k-points): 8 s on 4 vCPUs (Intel Xeon).", "Together these used 76 vCPU-seconds."]}}